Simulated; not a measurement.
{"step": "Ru(cymene)(chd)* → Ru(cyclo[CH2CHCHCHCHCH])(cymene)* + H*", "covered_by": "H*, 16 in the cell, or 10.1 a nm²", "abbreviations": {"cymene": "p-cymene, C10H14", "chd": "1,3-cyclohexadiene, C6H8"}, "face": "Ru(0001)", "about": "Part of a network of reactions for the thermal atomic layer deposition of Ru on itself. The slab was cut from the crystal at rev-vdW-DF2's lattice (a = 2.711, c = 4.276 Å), and is 6.4 Å thick, with its lowest 50% of atoms held. In rev-vdW-DF2's tests of this slab with Cl, CO and an adatom, a finer k-mesh than the energies' moved an energy of adsorption by up to 0.01 eV (0.5%), a wider cell (where the site was the same) by 0.01 eV (0.6%), and more held layers by 0.07 eV (3.3%), where the percentages are of those energies' mean size.", "method": "Plane-wave PAW DFT in our DFT code. rev-vdW-DF2 made the structures and vibrations, from starts that learned potentials proposed, and r²SCAN+rVV10, optB88-vdW and RPBE are single points on those structures. optB88-vdW is close kin to rev-vdW-DF2, so their agreement shows little. RPBE has no dispersion, so it binds large fragments too weakly, to the slab and to each other. A star marks what is adsorbed. Energies are electronic, with no zero-point energy unless they say so. PET-MAD ran with D3 dispersion. The slab is Ru100, with its lowest 50 atoms held, in a cell of 1.59 nm² by 27.5 Å, with a dipole correction. Its k-mesh is 2×2 shifted for structures and 3×3 shifted for energies, which are extrapolated from a Gaussian smearing of 0.2 eV. Each energy had a search for lower electronic states. rev-vdW-DF2's also tested for a magnet, and the other methods have spin only where it found one. In a bond or a structure the slab's atoms are marked (s) and the layer's (l), and z is from the slab's highest atom under the layer alone. Atoms count as bonded within 1.22 times the sum of their covalent radii plus 0.1 Å, and hollows of different stacking aren't told apart. Wavenumbers are with the slab held still, so by the reduced mass the stretch of a bond to one of its atoms is too low, by up to about half where that atom is much the lighter. The layer is held still too, so the stretch of a heavy atom's bond to one of its light atoms can be several times too low. The layer's copies are spectators, and whatever the equation names is added to them. Every structure has that same count, which stay whole on the slab but are arranged anew, and its energy is taken against the layer alone, as its own search arranged it, which needn't be the lowest way. What is added can squeeze the spectators into the rest of a small cell, which can cost more than on a wide face at this coverage. Only a metal atom that is added, bare or in a complex, may bond to spectators, and not if one of its ligands is their like. Any other bond to one counts as another species, and so as another step. Whether such a layer would form, or last at a process's temperature, isn't tested here. Each reactant and product is at its lowest found, in a cell of its own with the whole layer. But Ru(cymene)(chd)* was sought by landing the free molecule, so a lower form may lie behind a barrier. A path may pass through such a form, and the values still count from the given one.", "the_layer_alone_in_rev-vdW-DF2": {"copies_by_their_bonds": {"H to 3 Ru": 16}}, "search": "The learned potential PET-MAD began 18 scans and 40 guesses with the bonds half made, tried tops in 64 further arrangements of the spectators, and refined the lowest. DFT tried 3 of its lowest paths, and a lower one may exist. Moves between sites, of the spectators too, are taken to be faster than the step.", "known_errors": ["Against 15 barriers of small molecules on Ru, Rh, Ir and NiAl, derived from measurements (three are those of functionals that match molecular beams, one of them RPBE), the mean absolute error was 0.41 eV (46% of the mean size) in rev-vdW-DF2, 0.50 (55%) in r²SCAN+rVV10, 0.35 (39%) in optB88-vdW and 0.16 (18%) in RPBE. On average rev-vdW-DF2 put the 7 from the gas 0.56 eV (77%) too low, the 5 splittings on the surface 0.29 eV (31%) too low and the 3 recombinations 0.28 eV (22%) too high. In rev-vdW-DF2, 29 differences between them of over 0.2 eV (0.87 on average) were 58% off, and 86% had the right sign. So rev-vdW-DF2 missed our pass mark (0.2 eV and 25%, with differences under 50% off and 85% right in sign). RPBE met it. Trends between faces are barely tested. No measured case had a halogen, a precursor or a large ligand, or was on Mo or a silicide.", "In all 26 whole reactions that were checked against tabulated enthalpies (of metal halides, carbonyls and RuO₄), all four methods put the way from the gaseous precursor to the film too far uphill, by a mean 1.6 to 1.9 eV a molecule (47% to 57% of the mean size). Their spread doesn't show this error, and how it's shared among the steps is unknown.", "That check is of clean faces. Among spectators only two values were checked, water's binding among O on Ru and CO's barrier to burning among O on Rh (with 0.44 of a layer, against the measured 0.5), and the mean absolute error was 0.18 eV (20% of the mean size) in rev-vdW-DF2, 0.33 (37%) in r²SCAN+rVV10, 0.18 (21%) in optB88-vdW and 0.27 (30%) in RPBE. These are too few for a pass.", "A lower arrangement may exist. A fragment that is no step's reactant has seldom had such a start.", "Of 161 random states and tops on covered faces, a search twice as long from another seed found one lower by over 0.1 eV for 29 (18%), by 1.12 eV at most, and only a higher one for 25. It found one for 1 of the 2 that had none.", "In 14 random cases with no spin in the narrower cells, VASP's r²SCAN+rVV10 gave the saddles' heights over their two ends within 0.008 eV of this program's on average (1.0% of their mean size), and 0.04 eV at worst."], "outcome": "The top is a saddle that was converged on DFT's forces, with a negative curvature along its mode. DFT relaxations from its two sides gave the structures before and after it. Those could stop at 0.05 eV/Å, so either may be a shelf and no true minimum.", "top_above_the_reactants_eV": {"covered": {"rev-vdW-DF2": 0.65, "r²SCAN+rVV10": 0.77, "optB88-vdW": 0.62, "RPBE": 0.0, "range": "0.77 eV, 151% of their mean size (0.15 eV without RPBE)"}, "clean": {"rev-vdW-DF2": 0.79, "r²SCAN+rVV10": 0.9, "optB88-vdW": 0.75, "RPBE": 0.16}}, "top_above_the_free_molecule_eV": {"covered": {"rev-vdW-DF2": -0.76, "r²SCAN+rVV10": -1.11, "optB88-vdW": -0.78, "RPBE": 1.51, "range": "2.62 eV, 252% of their mean size (0.35 eV without RPBE)", "signs": "differ, but only by RPBE's"}, "clean": {"rev-vdW-DF2": -1.05, "r²SCAN+rVV10": -1.44, "optB88-vdW": -1.01, "RPBE": 1.2}}, "rise_of_the_top_from_the_clean_face_eV": {"rev-vdW-DF2": 0.28, "r²SCAN+rVV10": 0.33, "optB88-vdW": 0.23, "RPBE": 0.31, "range": "0.10 eV, 35% of their mean size (0.10 eV without RPBE)", "signs": "agree"}, "rates": {"about": "By transition-state theory, at kT/h over the highest in free energy of the top and the two sides, with no tunnelling, diffusion or count of equivalent paths. Where two fragments meet, a constant is per site, and is to be multiplied by both coverages. The adsorbate's atoms vibrate harmonically on a rigid slab, with imaginary modes and those under 50 cm⁻¹ raised to that, which understates the entropy of what is loosely bound. They leave out the layer's own vibrations and the entropy of its arrangements. The products apart have no energy here, so no rise to them is counted.", "°C": [200, 300, 400], "forward": {"rev-vdW-DF2_zero_point_change_to_the_top_eV": -0.12, "rev-vdW-DF2_prefactor_over_the_top_at_300_°C_per_s": "1.1e+13", "log10_rate_constant_per_s": {"rev-vdW-DF2": [7.4, 8.4, 9.1], "r²SCAN+rVV10": [6.1, 7.3, 8.2], "optB88-vdW": [7.7, 8.6, 9.3], "RPBE": [13.0, 13.1, 13.1], "range": [6.9, 5.8, 4.9], "range_without_RPBE": [1.6, 1.3, 1.1]}}, "from_the_gas": {"about": "Of an ideal gas that is trapped at every collision, and then either leaves or takes this step, on 15 sites a nm². It assumes a free way to where the path begins, which may be a ready hole in the layer, so the real chance may be orders of magnitude lower.", "collisions_per_site_and_s_at_10_Pa": [4500.0, 4100.0, 3800.0], "log10_chance_per_collision_if_the_way_in_is_free": {"rev-vdW-DF2": [0.0, 0.0, 0.0], "r²SCAN+rVV10": [0.0, 0.0, 0.0], "optB88-vdW": [0.0, 0.0, 0.0], "RPBE": [-21.5, -18.6, -16.5], "range": [21.5, 18.6, 16.5], "range_without_RPBE": [0.0, 0.0, 0.0]}}}, "in_rev-vdW-DF2": {"apart": {"Ru(cymene)(chd)*": "C to 1 Ru (×3); H to 1 Ru", "H*": "H to 3 Ru"}, "along_the_path": {"before": {"eV_against_the_top_on_the_structures_mesh": -0.52, "parting_C35–H36_Å": 1.13, "bonded": "C to 1 Ru; H to 1 Ru"}, "top": {"eV_against_the_top_on_the_structures_mesh": 0.0, "parting_C35–H36_Å": 1.56, "bonded": "C to 1 Ru (×2); H to 1 Ru"}, "after": {"eV_against_the_top_on_the_structures_mesh": -0.5, "parting_C35–H36_Å": 2.42, "bonded": "C to 1 Ru (×2); H to 3 Ru; H to 1 Ru"}}, "at_the_top": {"bonds_to_the_slab_Å": {"C26–Ru(s)": [2.32], "C35–Ru(s)": [2.37], "H36–Ru(s)": [1.71]}, "own_bonds_Å": {"Ru1–C6": 2.24, "C2–C6": 1.5, "Ru1–C7": 2.21, "C6–C7": 1.43, "Ru1–C9": 2.24, "C7–C9": 1.42, "Ru1–C11": 2.25, "C9–C11": 1.42, "C11–C12": 1.52, "C12–C14": 1.53, "C12–C18": 1.54, "Ru1–C22": 2.23, "C11–C22": 1.43, "Ru1–C24": 2.21, "C6–C24": 1.42, "C22–C24": 1.42, "Ru1–C26": 2.13, "Ru1–C28": 2.15, "C26–C28": 1.44, "Ru1–C30": 2.22, "C28–C30": 1.43, "C30–C32": 1.52, "C32–C35": 1.54, "Ru1–C38": 2.22, "C26–C38": 1.46, "C35–C38": 1.47}, "bader_charge_e": 0.07, "bader_charges_e": {"Ru1": 0.64, "C2": 0.04, "C6": -0.06, "C7": -0.07, "C9": -0.09, "C11": -0.07, "C12": 0.07, "C14": 0.02, "C18": 0.02, "C22": -0.1, "C24": -0.09, "C26": -0.24, "C28": -0.1, "C30": -0.1, "C32": 0.06, "C35": -0.09, "C38": -0.16}, "work_function_eV": {"the_layer_alone": 5.28, "with_it": 3.79}, "wavenumbers_cm-1": "926i 27 34 37 56 60 81 85 100 107 129 149 178 182 202 228 235 253 280 283 304 311 324 348 357 375 413 423 435 453 497 500 516 552 576 606 627 654 681 785 793 800 819 828 848 850 872 878 898 908 917 927 940 943 951 968 987 1014 1017 1040 1046 1053 1068 1075 1103 1112 1126 1137 1185 1190 1200 1226 1242 1262 1286 1304 1308 1329 1345 1359 1362 1367 1370 1374 1406 1429 1430 1432 1436 1437 1447 1453 1460 1471 1511 1700 2608 2643 2845 2880 2932 2934 2939 2955 2993 2994 2997 3000 3008 3010 3027 3032 3066 3071 3076 3079 3119", "to_the_nearest_spectators_Å": ["H27–H(l) 2.38", "H34–H(l) 2.40", "H10–H(l) 2.43"], "structure_Å": "Ru1 0.00 0.00 4.17; C2 -2.08 -1.06 6.63; H3 -1.39 -1.83 7.00; H4 -2.66 -0.69 7.49; H5 -2.79 -1.54 5.94; C6 -1.35 0.06 5.96; C7 -1.94 0.79 4.88; H8 -2.93 0.51 4.52; C9 -1.25 1.86 4.26; H10 -1.70 2.37 3.41; C11 0.08 2.20 4.65; C12 0.79 3.31 3.89; H13 0.55 3.17 2.82; C14 2.31 3.29 4.04; H15 2.76 4.04 3.37; H16 2.74 2.31 3.77; H17 2.63 3.54 5.06; C18 0.22 4.68 4.30; H19 -0.87 4.73 4.14; H20 0.42 4.89 5.36; H21 0.68 5.47 3.70; C22 0.69 1.47 5.71; H23 1.71 1.68 6.01; C24 -0.03 0.41 6.35; H25 0.47 -0.17 7.12; C26 -0.16 -0.89 2.25; H27 -1.14 -0.54 1.83; C28 -0.15 -1.92 3.24; H29 -1.03 -2.55 3.40; C30 1.03 -1.96 4.04; H31 1.01 -2.61 4.92; C32 2.40 -1.81 3.40; H33 3.15 -1.55 4.17; H34 2.71 -2.77 2.96; C35 2.38 -0.68 2.35; H36 3.23 -1.51 1.34; H37 3.15 0.08 2.53; C38 1.05 -0.07 2.22; H39 0.99 1.02 1.94; Ru(s) -0.43 -1.02 -0.05; Ru(s) 2.30 -0.98 0.00; H(l) -3.10 0.54 1.02; H(l) 2.26 -4.10 1.02; H(l) -1.74 2.89 1.03"}}, "notes": ["In RPBE the reactant lies above the free molecule at this structure, so barriers and rates from that state mean little there."], "doubts": ["The barrier to getting through the layer from the gas has no estimate here, and may be what limits this step."], "run_times": ["a search for a fragment's layers with the learned potential PET-MAD (138 atoms): 2,236 s on 16 vCPUs (AMD EPYC).", "anneals by molecular dynamics, and relaxations with a learned potential, and not DFT (116 atoms): 110 s on one shared H100.", "relaxations with a learned potential, and not DFT (116 atoms): 1 s on one shared H100.", "rev-vdW-DF2 relaxation of a slab in our DFT code, 5 runs (116 atoms): 65 to 160 s each on 16 vCPUs (AMD EPYC).", "rev-vdW-DF2 single point on a slab in our DFT code, with a search for lower electronic states, 4 runs (116 to 155 atoms): 39 to 1,087 s each on 16 vCPUs (AMD EPYC).", "a search for a fragment's poses with the learned potential PET-MAD (139 atoms): 688 s on 16 vCPUs (AMD EPYC).", "a search for a step's saddles with the learned potential PET-MAD, 2 runs (139 to 155 atoms): 2,861 to 3,252 s each on 16 vCPUs (AMD EPYC).", "a search for a fragment's poses among spectators with the learned potential PET-MAD (155 atoms): 618 s on 16 vCPUs (AMD EPYC).", "rev-vdW-DF2 search for a saddle and its ends in our DFT code, with the learned potential PET-MAD choosing the steps (155 atoms): 11,730 s on 16 vCPUs (Intel Xeon).", "r²SCAN+rVV10 single point on a slab in our DFT code, with a search for lower electronic states, 2 runs (116 to 155 atoms): 326 to 1,017 s each on 16 vCPUs (AMD EPYC, Intel Xeon).", "optB88-vdW single point on a slab in our DFT code, with a search for lower electronic states, 2 runs (116 to 155 atoms): 128 to 792 s each on 16 vCPUs (AMD EPYC, Intel Xeon).", "RPBE single point on a slab in our DFT code, with a search for lower electronic states, 2 runs (116 to 155 atoms): 71 to 118 s each on 16 vCPUs (AMD EPYC).", "rev-vdW-DF2 force constants of an adsorbate by finite differences in our DFT code, 7 runs (155 atoms): 1,235 to 8,939 s each on 16 vCPUs (AMD EPYC, Intel Xeon)."]}